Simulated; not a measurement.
{"formula": "Ba3SnO4", "space_group": "Pmn2_1", "property": "relaxed structure and formation energy", "method": {"name": "r²SCAN", "program": "dft", "known_error": "On oxides and halides in our tests, it missed measured formation enthalpies by 0.07 eV per atom and volumes by 1% on average. Its competing phases and elements may have used any of our builds. Put on one zero, their energies agreed within 0.13 meV per atom in nine of ten, but about one magnetic run in fifty ended in another state."}, "notes": ["The values with spin–orbit coupling rest on a further run, with no atom moved. All the others leave it out.", "The hull is built from a list of measured and predicted phases of these elements, in the same method. Most of those were relaxed by a learned potential and then loosely by DFT, which in a few left the potential's cell as it was.", "A label such as Ba1 counts that element's sites, in the structure's order.", "The formation energy is relative to bcc Ba, grey Sn and O₂ molecules.", "Our list of phases has no other structure of this formula, so none was compared.", "The gap in r²SCAN is typically 20 to 30% too narrow, by our tests."], "caution": "Some of these results are doubtful; see the notes after them.", "structure": {"cell": {"a": 10.451, "b": 5.561, "c": 5.574}, "sites": [["Ba", "2a", 0, 0.2431, 0], ["Ba", "4b", 0.2506, 0.7486, 0.0081], ["Sn", "2a", 0, 0.7514, 0.5087], ["O", "2a", 0, 0.1163, 0.4806], ["O", "2a", 0, 0.7357, 0.8742], ["O", "4b", 0.2491, 0.2394, 0.022]], "relaxed_in": "r²SCAN", "before_relaxation": {"source": "a calculated one from the Alexandria database", "space_group": "Pmn2_1", "cell": {"a": 9.372, "b": 7.115, "c": 5.71}, "sites": [["Ba", "2a", 0, 0.1476, 0], ["Ba", "4b", 0.2459, 0.683, 0.0016], ["Sn", "2a", 0, 0.8096, 0.494], ["O", "2a", 0, 0.1159, 0.4964], ["O", "2a", 0, 0.7964, 0.8517], ["O", "4b", 0.241, 0.3196, 0.0128]]}}, "values": {"formation_energy_eV_per_atom": -2.453, "energy_above_hull_meV_per_atom": 74, "cohesive_energy_eV_per_atom": 5.05, "band_gap_eV": 2.3, "gap_is_direct": false, "least_direct_gap_eV": 3.03, "density_g_per_cm3": 6.1, "volume_Å3_per_atom": 20.25, "magnetic_order": "none", "formation_energy_with_spin_orbit_eV_per_atom": -2.452, "band_gap_with_spin_orbit_eV": 2.31, "least_direct_gap_with_spin_orbit_eV": 2.99, "dimensions_of_bonding": 3, "is_polar": true, "nearest_neighbours_Å": {"Sn–O": 2.04, "Ba–O": 2.61}, "neighbours": {"Ba1": "6 O at 2.61 to 2.98 Å", "Ba2": "6 O at 2.71 to 2.87 Å [BaO₆ octahedron, angles 74 to 106°]", "Sn": "4 O (2 at 2.04 and 2 at 2.62 Å, the nearest two 97° apart) [SnO₄, with angles of 88, 89, 97 and 176°]", "O1": "1 Sn at 2.04 Å and 4 Ba (2 at 2.72, 1 at 2.77 and 1 at 2.98 Å)", "O2": "1 Sn at 2.04 Å and 4 Ba (2 at 2.72, 1 at 2.83 and 1 at 2.91 Å)", "O3": "5 Ba at 2.61 to 2.87 Å and 1 Sn at 2.62 Å"}, "shortest_distances_of_other_pairs_Å": {"Ba–Ba": 3.78, "Ba–Sn": 3.81}, "lowest_mixture_of_other_formulas": [{"formula": "Ba2SnO4", "space_group": "I4/mmm", "share_of_atoms": 0.525, "formation_energy_eV_per_atom": -2.612, "structure_is_from": "the Materials Project"}, {"formula": "BaO", "space_group": "Fm-3m", "share_of_atoms": 0.4, "formation_energy_eV_per_atom": -2.759, "structure_is_from": "the Materials Project"}, {"formula": "BaSn2", "space_group": "P-3m1", "share_of_atoms": 0.075, "formation_energy_eV_per_atom": -0.696, "structure_is_from": "the Materials Project"}], "energy_above_that_mixture_meV_per_atom": 74}, "notes_on_the_results": {"notes": ["DFT reaches this structure both by itself and after a learned potential has taken the relaxation's first steps. Its relaxation looked for no distortion of lower symmetry, except any that an order of spins or orbitals brings. A separate calculation of its harmonic phonons, in the same method, gave an imaginary mode. That may mean that the crystal would distort at 0 K. These values are for the structure as given.", "The crystal's relaxation moved far from the starting structure.", "Through its 6 O, Ba1 shares edges with 8 Ba and 1 Sn, and corners with 4 Ba (Ba–O–Ba 152°) and 4 Sn. Through its 6 O, Ba2 shares edges with 8 Ba and 2 Sn, and corners with 6 Ba (Ba–O–Ba 147 to 177°) and 2 Sn. Through its 4 O, Sn shares edges with 5 Ba, and corners with 8 Ba.", "No moments survive from a start with parallel spins.", "The band gap is indirect, from the zone-boundary point k = (0.5, 0.5, 0.5) to Γ. The least direct gap lies at the zone-boundary point k = (0.5, 0.5, 0.5). Here k is in the reciprocal axes of the conventional cell."]}, "run_times": {"relaxation_and_ground_state": ["The learned potential PET-MAD, first guess at the structure, which DFT may not use (16 atoms): 20 s on 4 vCPUs (Intel Xeon).", "r²SCAN single point, 4 runs (16 atoms): from 12 s (18 k-points) to 59 s (24 k-points, spin-polarised) on 4 vCPUs, summing to 1.9 min.", "r²SCAN relaxation, 3 runs (16 atoms): from 14 s (18 k-points, 4 steps) to 56 s (24 k-points, 10 steps) on 4 vCPUs (Intel Xeon), summing to 1.9 min.", "r²SCAN single point with band energies, 5 runs (16 atoms, 36 k-points): from 12 s (bands at 10 k-points) to 2.3 min (bands at 73 k-points) on 4 vCPUs, summing to 4.1 min.", "r²SCAN+SOC single point with band energies (16 atoms, 18 k-points, bands at 14 k-points): 53 s on 4 vCPUs (Intel Xeon Platinum 8488C).", "Together these used 36 vCPU-minutes."]}}